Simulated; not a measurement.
{"formula": "CaGeN2", "space_group": "I-42d", "property": "Seebeck coefficient against doping and temperature", "of": {"carriers": "electrons"}, "method": {"name": "Boltzmann equation at a constant relaxation time, on r²SCAN's bands with spin–orbit coupling", "program": "The DFT code and BoltzTraP2 26.3.1"}, "notes": ["BoltzTraP2 interpolated the bands from 85 k-points that symmetry leaves distinct, and misses further points near the edges by about 1 meV.", "Each mass is that of one parabolic band with as many electrons and the same conductivity or Seebeck coefficient.", "The values without an axis are for grains of all orientations side by side.", "While one sign of carrier conducts, the coefficient depends on how the relaxation time changes with energy, and not on its length. The second set of values has scattering in proportion to the density of states, which in doped crystals missed measurements by more, nearly always falling short, and sometimes had the wrong sign.", "The highest power factor is sought among the dopings of 10¹⁷ to 10²¹ per cm³ that give the coefficient the carriers' own sign, and leave the Fermi level within 0.5 eV of the gap.", "Doping only moves the Fermi level in the static crystal's bands, which is crude at 10²¹ per cm³. Phonon drag and polarons are left out, and whether the crystal can be so doped or so heated isn't calculated.", "The remaining notes are on the crystal's structure and ground state.", "A real form can lie above another if it is made at high pressure or temperature. DFT can also misrank two forms, as r²SCAN puts rutile above anatase, and hcp Co above bcc.", "The gap in r²SCAN is typically 20 to 30% too narrow, by our tests."], "caution": "Some of these results are doubtful; see the notes after them.", "structure": {"cell": {"a": 5.419, "c": 7.157}, "sites": [["Ca", "4a", 0, 0, 0], ["Ge", "4b", 0, 0, 0.5], ["N", "8d", 0.3295, 0.25, 0.125]], "relaxed_in": "r²SCAN", "starting_structure": "a calculated one from the Materials Project"}, "values": {"net_doping_per_cm3": [1e+18, 1e+19, 1e+20, 1e+21], "seebeck_coefficient_microvolt_per_K": {"300 K": [-348, -164, -46, null], "600 K": [-439, -246, -89, null], "900 K": [-493, -298, -126, null]}, "seebeck_coefficient_with_scattering_by_density_of_states_microvolt_per_K": {"300 K": [-298, -124, -25, null], "600 K": [-388, -198, -53, null], "900 K": [-439, -245, -80, null]}, "seebeck_coefficient_by_axis_microvolt_per_K": {"a": {"300 K": [-348, -164, -46, null], "600 K": [-439, -246, -89, null], "900 K": [-493, -298, -125, null]}, "c": {"300 K": [-348, -164, -46, null], "600 K": [-439, -246, -90, null], "900 K": [-494, -299, -126, null]}}, "conductivity_over_relaxation_time_1e18_per_ohm_m_s": {"300 K": [0.085, 0.84, 7.6, null], "600 K": [0.082, 0.81, 7.4, null], "900 K": [0.078, 0.77, 7.2, null]}, "conductivity_over_relaxation_time_by_axis_1e18_per_ohm_m_s": {"a": {"300 K": [0.08, 0.79, 7.1, null], "600 K": [0.076, 0.75, 6.9, null], "900 K": [0.073, 0.72, 6.7, null]}, "c": {"300 K": [0.096, 0.95, 8.6, null], "600 K": [0.092, 0.91, 8.4, null], "900 K": [0.088, 0.87, 8.1, null]}}, "fermi_level_above_the_conduction_band_bottom_eV": {"300 K": [-0.04, 0.04, 0.23, null], "600 K": [-0.13, 0.0, 0.21, null], "900 K": [-0.25, -0.06, 0.19, null]}, "conductivity_mass_in_electron_masses": {"300 K": [0.33, 0.34, 0.37, null], "600 K": [0.35, 0.35, 0.38, null], "900 K": [0.36, 0.37, 0.39, null]}, "seebeck_mass_in_electron_masses": {"300 K": [0.32, 0.32, 0.34, null], "600 K": [0.33, 0.33, 0.34, null], "900 K": [0.33, 0.33, 0.34, null]}, "highest_power_factor_over_relaxation_time_1e10_W_per_m_K2_s": {"300 K": 2.3, "600 K": 6.4, "900 K": 11}, "doping_at_that_power_factor_per_cm3": {"300 K": 2e+19, "600 K": 4e+19, "900 K": 8e+19}, "seebeck_coefficient_at_that_power_factor_microvolt_per_K": {"300 K": -130, "600 K": -136, "900 K": -138}, "gap_of_these_bands_eV": 3.35}, "ground_state": {"method": "r²SCAN", "program": "dft", "energy_above_hull_meV_per_atom": 7, "magnetic_order": "none"}, "notes_on_the_results": {"notes": ["The bands have a gap of 3.35 eV, against a gap of 3.35 eV without spin–orbit coupling.", "Within 0.3 eV of their bottom, the conduction bands have minima at Γ (one valley).", "A null Seebeck coefficient at one doping is where the Fermi level would lie over 0.5 eV beyond the gap, which wasn't calculated.", "The remaining notes are on the crystal's structure and ground state.", "The crystal lies 7 meV per atom above another structure of this formula, one from our own calculations in space group Pca2_1."], "on_the_method": {"known_error": "In our only tests with gaps over 1 eV in r²SCAN, on three oxides and TiCoSb, whose gaps reach 2.2 eV, it fell short of all 14 measured coefficients, typically by a third."}}, "run_times": {"this_property": ["r²SCAN+SOC single point with band energies, 2 runs (8 atoms, 5×5×5 k-mesh): 11 s (bands at 40 k-points) and 11 s (bands at 49 k-points) on 16 vCPUs (AMD EPYC).", "r²SCAN+SOC single point with band energies (8 atoms, 5×5×5 k-mesh, bands at 20 k-points): 22 s on 4 vCPUs (AMD EPYC).", "BoltzTraP2, band interpolation and Boltzmann transport (8 atoms, 14 bands, 85 irreducible k-points): 16 s on 4 vCPUs (Intel Xeon).", "BoltzTraP2, band interpolation and search for valleys (8 atoms, 14 bands, 85 irreducible k-points): 4 s on 4 vCPUs (Intel Xeon).", "Together these used 8.7 vCPU-minutes."]}}